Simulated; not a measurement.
{"formula": "MgZnAl", "space_group": "P-62m", "property": "orbital make-up of the electronic states", "method": {"name": "r²SCAN, with Löwdin's projections of the states", "program": "our DFT code", "known_error": "In our tests on 61 crystals, our DFT code and VASP agreed within 0.05 eV on a centre and 1 point on a share nine times in ten, but another choice of orbitals often changes a share by 10 to 60% of itself, and typically moves a centre by 0.1 eV, or by 0.3 for an early metal's d and 0.7 for a metal's p."}, "notes": ["Our DFT code projects the states on free atoms' orbitals, made orthogonal by Löwdin's method, and our own script averages over energy, so counts and shares are approximate.", "A shell's centre is the mean energy of the middle 80% of its filled states, over all its element's atoms, and its marks are the means around their 10% and 90% points. Its count includes its share of the bonds, so a formally empty shell has one too.", "In our tests against measurement (in arXiv:1505.05245 and arXiv:2007.11150), r²SCAN put the d states of Zn and Cd 1.6 to 3.2 eV too high.", "Energies are from the Fermi level, and states are counted down to −17 eV. A shell may have gaps between its marks, so its centre is a mean and needn't be a level. Weight in a distant band can pull a mark far out, and the centre too.", "Densities of states are of both spins, and are converged to about 5%, except beside narrow peaks and in dips. Those at the Fermi level are averaged over about 0.1 eV, so beside a steep edge they take in its tail."], "caution": "Some of these results are doubtful; see the notes after them.", "values": {"filled_shells": {"Zn 3d": {"electrons_per_atom": 9.9, "centre_eV": -7.82, "lower_mark_eV": -8.1, "upper_mark_eV": -7.6}, "Al 3p": {"electrons_per_atom": 3.1, "centre_eV": -3.39, "lower_mark_eV": -7.4, "upper_mark_eV": -0.7}}, "states_at_the_fermi_level_per_eV_per_atom": 0.32, "mean_states_per_eV_per_atom_in_ranges_from_the_fermi_level": {"−1.5 to 0 eV": 0.34, "−0.3 to 0 eV": 0.34, "0 to 0.3 eV": 0.3, "0 to 1.5 eV": 0.29}, "shares_at_the_fermi_level_percent": {"Al 3p": 45, "Zn 3d": 1, "the rest": 54}, "states_at_the_fermi_level_per_eV_per_atom_of_its_element": {"Zn 3d": 0.008, "Al 3p": 0.44}}, "structure": {"cell": {"a": 6.776, "c": 3.966}, "sites": [["Mg", "3f", 0.4106, 0, 0], ["Zn", "1a", 0, 0, 0], ["Zn", "2d", "1/3", "2/3", 0.5], ["Al", "3g", 0.7547, 0, 0.5]], "relaxed_in": "r²SCAN", "starting_structure": "a calculated one from the Alexandria database"}, "ground_state": {"method": "r²SCAN", "program": "our DFT code", "energy_above_hull_meV_per_atom": 19, "magnetic_order": "none"}, "notes_on_the_results": {"notes": ["Within 1.5 eV of the Fermi level the density of states, per eV and atom and averaged over about 0.1 eV, is highest (0.42) at −0.95 eV. Within 1.5 eV of the Fermi level it is lowest (0.24) at +1.25 eV.", "The rest of the states lies in shells that aren't named, such as most elements' outer s, or in no orbital, as between the atoms. At the Fermi level it is so large that the named shells are a poor description. Most metals' empty p shells aren't projected on, so their neighbours' counts and shares take in part of that weight.", "The remaining notes are on the crystal's structure and ground state.", "Another structure of this formula, one built by analogy with a form of CaAuAl, in space group Pnma, lies 15 meV per atom below the crystal."]}, "run_times": {"this_property": ["Our DFT code, r²SCAN single point with density of states (9 atoms, 324 k-points, 2,057-point k-mesh for the density of states): 38 s on 4 vCPUs (AMD EPYC)."]}}